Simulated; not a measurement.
{"formula": "Na2U3S8", "space_group": "C2/m", "property": "Bader charges", "method": {"name": "r²SCAN+rVV10, with Bader's analysis of the density", "program": "our DFT code", "known_error": "In our tests on over 100 crystals, our DFT code's and VASP's mean charges of an element differed by 0.01 e in the median, and by about 0.3 e at most, in perchlorates, where our DFT code's match a calculation with all the electrons."}, "notes": ["A Bader charge is not an oxidation state: in a salt it's usually smaller, and in an alloy it also counts how the atoms share the space.", "Our own script averages the atoms' charges, and gives any maximum of the density on a bond between two like atoms of a non-metal or metalloid to those atoms.", "The values leave out spin–orbit coupling.", "The remaining notes are on the crystal's structure and ground state.", "A partly filled 5f shell has several states in r²SCAN, and a calculation can end in one that is up to 0.1 eV per atom above the lowest, with another gap and another ranking of the magnetic orders.", "The ground state's moments on uranium are the spins alone, without the orbital moments that spin–orbit coupling brings. The real moments on uranium, and their order, may be quite different, or they may vanish.", "r²SCAN puts the filled 5f levels of uranium too high and the empty ones too low, so the real gap may be much wider than r²SCAN's.", "With spin–orbit coupling a gap in r²SCAN+rVV10 is usually too narrow, so it needn't be nearer the real one than the gap without.", "r²SCAN+rVV10 can choose the wrong magnetic order, or give one to a crystal that really has none."], "structure": {"cell": {"a": 13.481, "b": 8.045, "c": 6.85, "beta": 108.14}, "sites": [["Na", "4i", 0.2773, 0, 0.8606], ["U", "2a", 0, 0, 0], ["U", "4h", 0, 0.2591, 0.5], ["S", "4i", 0.1076, 0, 0.3991], ["S", "4i", 0.386, 0, 0.5614], ["S", "8j", 0.11, 0.2273, 0.8923]], "relaxed_in": "r²SCAN+rVV10", "starting_structure": "a calculated one from the Alexandria database"}, "values": {"mean_charges_e": {"Na": 0.88, "U": 2.17, "S": -1.03}, "mean_basin_volumes_Å3": {"Na": 10.4, "U": 18.9, "S": 34.1}}, "ground_state": {"method": "r²SCAN+rVV10", "program": "our DFT code", "energy_above_hull_meV_per_atom": 83, "magnetic_order": "ferrimagnetic"}, "run_times": {"this_property": ["Our DFT code, r²SCAN+rVV10 single point with Bader charges (13 atoms, 144 k-points, spin-polarised): 1.8 min on 16 vCPUs (Intel Xeon)."]}}